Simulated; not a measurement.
{"formula": "C6H16FeN2O6P2", "space_group": "P-1", "property": "Bader charges", "method": {"name": "r²SCAN+rVV10, with Bader's analysis of the density", "program": "our DFT code", "known_error": "In our tests on over 100 crystals, our DFT code's and VASP's mean charges of an element differed by 0.01 e in the median, and by about 0.3 e at most, in perchlorates, where our DFT code's match a calculation with all the electrons."}, "notes": ["Sites are numbered by element in the order of the structure's list, and are given only where an element's atoms differ by 0.05 e or more.", "A Bader charge is not an oxidation state: in a salt it's usually smaller, and in an alloy it also counts how the atoms share the space.", "Our own script averages the atoms' charges, and gives any maximum of the density on a bond between two like atoms of a non-metal or metalloid to those atoms.", "The remaining notes are on the crystal's structure and ground state.", "In a crystal of molecules, the gap in r²SCAN+rVV10 was typically 35 to 45% narrower than by G₀W₀ in our tests."], "values": {"mean_charges_e": {"N": -0.09, "H": 0.21, "Fe": 0.74, "C": -0.24, "P": 1.65, "O": -0.97}, "charges_of_unlike_sites_e": {"H1": 0.05, "H2": 0.04, "H3": 0.05, "H4": 0.64, "H5": 0.64, "H6": 0.09, "H7": 0.08, "H8": 0.07, "H9": 0.08, "H10": 0.65, "H11": 0.05, "H12": 0.05, "H13": 0.1, "H14": 0.06, "H15": 0.64, "H16": 0.07, "C1": -0.56, "C2": -0.59, "C3": -0.05, "C4": -0.08, "C5": -0.1, "C6": -0.04, "P1": 1.69, "P2": 1.61, "O1": -1.19, "O2": -0.53, "O3": -1.18, "O4": -1.21, "O5": -0.51, "O6": -1.19}, "mean_basin_volumes_Å3": {"N": 14.3, "H": 5.1, "Fe": 13.9, "C": 9.8, "P": 11.6, "O": 15.6}}, "structure": {"cell": {"a": 7.412, "b": 8.525, "c": 10.835, "alpha": 96.17, "beta": 104.46, "gamma": 110.45}, "sites": [["N", "2i", 0.1447, 0.3732, 0.0236], ["N", "2i", 0.265, 0.117, 0.9094], ["H", "2i", 0.0044, 0.6111, 0.4659], ["H", "2i", 0.0788, 0.9102, 0.4478], ["H", "2i", 0.116, 0.5761, 0.3453], ["H", "2i", 0.1186, 0.7512, 0.7026], ["H", "2i", 0.1662, 0.2097, 0.4314], ["H", "2i", 0.2193, 0.6745, 0.8844], ["H", "2i", 0.1771, 0.166, 0.1732], ["H", "2i", 0.3066, 0.8817, 0.4552], ["H", "2i", 0.3087, 0.7324, 0.174], ["H", "2i", 0.3733, 0.1786, 0.6294], ["H", "2i", 0.3858, 0.5116, 0.5999], ["H", "2i", 0.3654, 0.1919, 0.3218], ["H", "2i", 0.36, 0.9197, 0.1109], ["H", "2i", 0.4542, 0.7068, 0.8583], ["H", "2i", 0.3934, 0.9365, 0.7071], ["H", "2i", 0.542, 0.4627, 0.7303], ["Fe", "2i", 0.167, 0.2607, 0.9015], ["C", "2i", 0.031, 0.6468, 0.3764], ["C", "2i", 0.1479, 0.8401, 0.3976], ["C", "2i", 0.2031, 0.1306, 0.2682], ["C", "2i", 0.2903, 0.6528, 0.811], ["C", "2i", 0.3446, 0.8699, 0.1981], ["C", "2i", 0.3886, 0.4191, 0.6625], ["P", "2i", 0.1261, 0.8948, 0.2364], ["P", "2i", 0.2107, 0.4191, 0.7565], ["O", "2i", 0.0903, 0.186, 0.3382], ["O", "2i", 0.1219, 0.4431, 0.1161], ["O", "2i", 0.2432, 0.733, 0.7053], ["O", "2i", 0.3313, 0.2578, 0.5798], ["O", "2i", 0.3081, -0.0033, 0.919], ["O", "2i", 0.474, 0.0504, 0.6953]], "relaxed_in": "r²SCAN+rVV10", "starting_structure": "a measured one from the Crystallography Open Database"}, "ground_state": {"method": "r²SCAN+rVV10", "program": "our DFT code", "energy_above_hull_meV_per_atom": 426, "magnetic_order": "none"}, "notes_on_the_results": {"notes": ["The remaining notes are on the crystal's structure and ground state.", "Its volume ends 7% smaller than in the measured structure from which it began. The calculation leaves out thermal and zero-point expansion."]}, "run_times": {"this_property": ["Our DFT code, r²SCAN+rVV10 single point with Bader charges (66 atoms, 75 k-points): 2.0 min on 16 vCPUs (Intel Xeon)."]}}